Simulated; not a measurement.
{"formula": "Sr2LaAgSe4", "space_group": "P2/m", "property": "band gap under pressure", "method": {"name": "r²SCAN+rVV10, from cells of slightly less and more volume with the shape and atoms relaxed, at 0 K", "program": "dft", "known_error": "In our tests of r²SCAN on nine mostly stiff crystals without moments, the gap's dE/d ln V was on average 1.0 eV from the measured one and its dE/dP 7 meV per GPa, though a soft crystal's error per GPa can be many times that."}, "notes": ["The remaining notes are on the crystal's structure and ground state.", "r²SCAN+rVV10 puts Cu's and Ag's filled d levels too high, so such a compound's gap is typically 0.6 to 1.1 eV too narrow, and can close."], "values": {"gap_slope_with_pressure_meV_per_GPa": -58.8, "gap_slope_with_log_volume_eV": 3.09, "least_direct_gap_slope_with_log_volume_eV": 2.37, "hydrostatic_bulk_modulus_GPa": 52.5}, "structure": {"cell": {"a": 7.376, "b": 4.361, "c": 7.502, "beta": 109.86}, "sites": [["Ag", "1a", 0, 0, 0], ["Sr", "1f", 0, 0.5, 0.5], ["Sr", "1g", 0.5, 0, 0.5], ["La", "1e", 0.5, 0.5, 0], ["Se", "2m", 0.2544, 0, 0.7573], ["Se", "2n", 0.2452, 0.5, 0.2365]], "relaxed_in": "r²SCAN+rVV10", "starting_structure": "a calculated one from the Alexandria database"}, "ground_state": {"method": "r²SCAN+rVV10", "program": "dft", "energy_above_hull_meV_per_atom": 89, "band_gap_eV": 1.24, "magnetic_order": "none"}, "notes_on_the_results": {"notes": ["With 2% less and more volume (steps of 0.02 in ln V), and the shape and atoms relaxed, the pressure changes by +1.10 and −1.00 GPa, which is a bulk modulus of 52.5 GPa. Each 1% of volume changes a by 0.40%, b by 0.31% and c by 0.28%, and the angles too.", "The r²SCAN+rVV10 gap changes by −62 meV when squeezed and by +61 meV when stretched, so dE/d ln V is 3.09 eV and dE/dP is −58.8 meV per GPa.", "The least direct gap changes by −48 meV when squeezed and by +47 meV when stretched, so its dE/d ln V is 2.37 eV and its dE/dP is −45.2 meV per GPa."]}, "run_times": {"this_property": ["r²SCAN+rVV10 relaxation in a fixed cell, 7 runs (8 atoms, 168 k-points): from 8 s (1 step) to 18 s (3 steps) on 16 vCPUs (AMD EPYC), summing to 88 s.", "r²SCAN+rVV10 single point with band energies, 3 runs (8 atoms, 48 k-points): from 15 s (bands at 48 k-points) to 16 s (bands at 57 k-points) on 4 vCPUs (AMD EPYC), summing to 46 s.", "Together these used 27 vCPU-minutes."]}}